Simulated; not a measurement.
{"formula": "GeIrSe", "space_group": "P2_1", "property": "point defect", "of": {"defect": "N on Se's site", "site": ["Se", "2a", 0.3368, 0.2591, 0.9382]}, "method": {"name": "r²SCAN supercell at one k-point, searched from several starting structures in PBEsol, corrected for its size, and set against HSE06's band edges", "program": "VASP 6.6.1, with our DFT code for the band edges and the permittivity, and pydefect 0.10.1 for the correction", "known_error": "Twenty-four acceptors' levels were 0.26 eV from measured ones on average, and mostly too deep; formation energies were 0.5 eV off for Schottky and Frenkel pairs, nearly all in halides, and a like calculation of neutral oxygen vacancies was 0.8 eV off."}, "notes": ["This method has missed carriers that trap themselves on low-spin Co in its oxides, so it may miss one on Ir here, and a level near a band edge may in truth be deeper.", "N₂ is taken as no richer than at 1000 K and 1 bar, and all else is at 0 K.", "Only the nearest neighbours are listed, so longer bonds may be left out.", "The remaining notes are on the crystal's structure and ground state.", "With spin–orbit coupling a gap in r²SCAN is usually too narrow, so it needn't be nearer the real one than the gap without."], "caution": "Some of these results are doubtful; see the notes after them.", "structure": {"cell": {"a": 6.167, "b": 6.13, "c": 6.267, "beta": 113.92}, "sites": [["Ge", "2a", 0.1481, 0, 0.1285], ["Ge", "2a", 0.345, 0.494, 0.4279], ["Ir", "2a", 0.2708, 0.139, 0.5432], ["Ir", "2a", 0.2771, 0.64, 0.0442], ["Se", "2a", 0.1539, 0.7529, 0.6243], ["Se", "2a", 0.3368, 0.2591, 0.9382]], "relaxed_in": "r²SCAN", "starting_structure": "a calculated one from the Alexandria database"}, "values": {"host_band_gap_eV": 1.35, "stable_charges": [0, -1], "further_charges_may_be_stable": true, "transition_levels": [{"charges": "0/-1", "above_valence_band_eV": 0.26, "below_conduction_band_eV": 1.1}], "formation_energy_with_fermi_level_at_valence_band_top_eV": {"0": 3.69, "-1": 3.94}, "formation_energy_with_fermi_level_in_mid_gap_eV": 3.27, "growth_for_these_energies": {"favours_the_defect": "most", "chemical_potentials_from_elements_at_0_K_eV": {"N": -1.03, "Se": -0.72}, "in_equilibrium_with": ["elemental Ir", "N₂ gas at 1000 K and 1 bar", "solid Ge₃Ir₂Se₃ from the Materials Project", "solid IrGe from the Materials Project"]}, "unpaired_electrons": {"0": 1, "-1": 0}}, "ground_state": {"method": "r²SCAN", "program": "our DFT code", "energy_above_hull_meV_per_atom": 43, "magnetic_order": "none"}, "notes_on_the_results": {"notes": ["Charges from +1 to −1 were calculated, in a supercell of 72 atoms whose images lie 11.5 Å apart. There, at one mean-value k-point, away from Γ, VASP relaxed ten defect structures with PBEsol, and then, with r²SCAN, the best at each charge that the defect held. A relaxation stops, often at its first step in the second functional, once it is predicted to gain under 4 meV more in the first or 8 meV in the second, and that gain is counted. One that runs out of steps may have up to 50 meV left. The size correction (after Kumagai and Oba) uses a static permittivity of 24 to 25 by axis. Of two sites it is on the one that is lowest at a charge of −1, by 0.68 eV in PBEsol. Its other charges were started only there, and on another site its levels may differ.", "Aligned by the mean electrostatic potential, HSE06's valence-band top lies 0.24 eV below r²SCAN's, and its conduction-band bottom 0.16 eV above r²SCAN's, whose gap is 0.96 eV with the supercell's settings. These values leave out spin–orbit coupling, which narrows the ground state's gap by 0.14 eV. Unless it is said below, a deep level stays put while those edges move, so its depth changes by that edge's shift.", "At a charge of 0 the hole has a wide orbital made of the band's own states, so that hole's energy is counted from the valence-band top, and moves with it from r²SCAN to HSE06.", "At a charge of −1, it has 1 Ge at 2.12 Å and 3 Ir at 2.17 to 2.51 Å, where Se had 3 Ir at 2.45 to 2.49 Å and 1 Ge at 2.53 Å. At a charge of 0, with one unpaired electron and 46% of the atoms' spin on one Ir and one N, it has 1 Ge at 2.10 Å and 2 Ir at 2.10 to 2.15 Å, where Se had 3 Ir at 2.45 to 2.49 Å and 1 Ge at 2.53 Å (of which 1 Ir is now 2.71 Å away), and lies 0.3 Å off the site.", "These energies put the crystal 2 meV per atom above its competing phases of other formulas, which is within the functional's error, so it is taken as level with them, which narrows the chemical potentials' range or fixes them.", "The following capture's numbers are only for information, and aren't settled, since a carrier has a wide orbital, which so small a cell confines. At a charge of 0 the defect can capture an electron from the conduction-band bottom, which frees 1.10 eV. The atoms then move, by 1.7 amu^½ Å in mass-weighted distance, and give 0.12 eV to phonons, so the emission peaks at 0.98 eV. Of that relaxation, 0.03 eV is the correction for the cell's size, mostly for the ions' polarisation beyond it. The motion and its forces are only those within the cell. By the forces that set off that motion, the phonons' mean energy is 38 meV, and so the Huang–Rhys factor is 3.2. That makes the band 0.16 eV wide at half its height in the cold, and 0.20 eV at 300 K. The two states' parabolas cross 2.0 eV up, which is the classical barrier to capture without light. Any error in HSE06's gap passes into these energies.", "These further numbers aren't settled. A state at a charge of +1 isn't counted, since a carrier is too loosely held for this method to be trusted on its energy. If it is counted, then by r²SCAN's own states, at +1, 0 and −1, (+1/0) lies 0.10 eV above the valence-band top. A carrier in a wide orbital is counted from its band edge there, and moves with it from r²SCAN to HSE06. The energy of so spread a hole depends on the cell. At its one k-point, the perfect crystal's highest filled level lies 0.05 eV below the valence-band top.", "The remaining notes are on the crystal's structure and ground state.", "The crystal lies 43 meV per atom above another structure of this formula, one built by analogy with a form of IrGeAs, in space group P2_1/c.", "At its size, the gap in r²SCAN is typically 20 to 40% too narrow, by our tests, and can be under half the real one."]}, "run_times": {"this_property": ["Our DFT code, r²SCAN single point (12 atoms, 48 k-points): 11 s on 4 vCPUs (AMD EPYC).", "Our DFT code, HSE06 single point with band energies (12 atoms, 72 k-points, bands at 7 k-points): 3.8 min on 16 vCPUs (AMD EPYC).", "Our DFT code, r²SCAN single point with band energies (12 atoms, 96 k-points, bands at 4 k-points): 20 s on 4 vCPUs (AMD EPYC).", "Our DFT code, r²SCAN DFPT Γ-point phonons, permittivity and Born charges with their ground state (12 atoms, 5×5×5 k-mesh, further k-points of its own for the field's response): 2.1 min on 16 vCPUs (AMD EPYC).", "pydefect, finite-size charge corrections, 11 runs: 1 to 4 s each on 4 vCPUs, summing to 30 s.", "Its runs, timed or not, include those on the perfect crystal, and any on an element, but not those behind its hull of competing phases."]}}